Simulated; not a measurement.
{"formula": "Y9AlSi3S21", "space_group": "R3", "property": "relaxed structure and formation energy", "method": {"name": "r²SCAN", "program": "dft", "known_error": "On compounds other than oxides and halides in our tests, it missed measured formation enthalpies by 0.06 eV per atom and volumes by 1.6% on average. Its competing phases and elements may have used any of our builds. Put on one zero, their energies agreed within 0.13 meV per atom in nine of ten, but about one magnetic run in fifty ended in another state."}, "notes": ["A learned potential took the relaxation's first steps, and DFT finished it. No distortion of lower symmetry was looked for, except any that an order of spins or orbitals brings, so the crystal may be unstable against one.", "The hull is built from a list of measured and predicted phases of these elements, in the same method. Most of those were relaxed by a learned potential and then loosely by DFT, which in a few left the potential's cell as it was.", "In our tests the cohesive energies of 22 transition metals missed by 0.4 eV per atom on average, and a compound carries its elements' errors in proportion.", "A label such as Y1 counts that element's sites, in the structure's order.", "Our list of phases has no other structure of this formula, so none was compared.", "The gap in r²SCAN is typically 20 to 30% too narrow, by our tests."], "caution": "Some of these results are doubtful; see the notes after them.", "structure": {"cell": {"a": 16.949, "c": 17.225}, "sites": [["Y", "9b", 0.0259, 0.8309, 0.0024], ["Y", "9b", 0.0294, 0.8426, 0.6667], ["Y", "9b", 0.0327, 0.834, 0.3244], ["Y", "9b", 0.1647, 0.47, 0.4918], ["Y", "9b", 0.1675, 0.4692, 0.1673], ["Y", "9b", 0.1752, 0.4799, 0.8342], ["Al", "3a", 0, 0, 0.3993], ["Al", "3a", 0, 0, 0.8994], ["Si", "9b", 0.0009, 0.3303, 0.0259], ["Si", "9b", 0.0044, 0.6709, 0.526], ["S", "9b", 0.0051, 0.3353, 0.9038], ["S", "9b", 0.0064, 0.6695, 0.4038], ["S", "9b", 0.0117, 0.4553, 0.4081], ["S", "9b", 0.0185, 0.8877, 0.8212], ["S", "9b", 0.0186, 0.8907, 0.4736], ["S", "9b", 0.0204, 0.8798, 0.153], ["S", "9b", 0.022, 0.4554, 0.0745], ["S", "9b", 0.023, 0.4605, 0.7428], ["S", "9b", 0.1194, 0.7709, 0.9097], ["S", "9b", 0.1254, 0.7661, 0.2403], ["S", "9b", 0.1259, 0.7777, 0.5756], ["S", "9b", 0.1265, 0.0153, 0.9742], ["S", "9b", 0.1321, 0.022, 0.3213], ["S", "9b", 0.1412, 0.0204, 0.6519]], "relaxed_in": "r²SCAN", "before_relaxation": {"source": "a guess, made by putting other elements into another crystal's structure, and relaxing or resizing it with learned potentials", "space_group": "R3", "cell": {"a": 17.071, "c": 16.94}, "sites": [["Y", "9b", 0.0282, 0.8324, 0], ["Y", "9b", 0.0322, 0.8451, 0.6645], ["Y", "9b", 0.0362, 0.8363, 0.323], ["Y", "9b", 0.1671, 0.4688, 0.4905], ["Y", "9b", 0.1692, 0.4686, 0.1649], ["Y", "9b", 0.1777, 0.4796, 0.8318], ["Al", "3a", 0, 0, 0.4014], ["Al", "3a", 0, 0, 0.902], ["Si", "9b", 0.0006, 0.3303, 0.0248], ["Si", "9b", 0.0042, 0.6705, 0.5249], ["S", "9b", 0.0052, 0.3355, 0.9012], ["S", "9b", 0.007, 0.6693, 0.4013], ["S", "9b", 0.0141, 0.4556, 0.4076], ["S", "9b", 0.0211, 0.8894, 0.8247], ["S", "9b", 0.0211, 0.8921, 0.4773], ["S", "9b", 0.0231, 0.8808, 0.1552], ["S", "9b", 0.0236, 0.4556, 0.0735], ["S", "9b", 0.0246, 0.4603, 0.7419], ["S", "9b", 0.12, 0.7692, 0.9091], ["S", "9b", 0.1253, 0.7644, 0.2392], ["S", "9b", 0.1259, 0.7759, 0.5748], ["S", "9b", 0.1277, 0.0178, 0.9781], ["S", "9b", 0.1329, 0.0245, 0.3243], ["S", "9b", 0.1429, 0.0233, 0.6545]]}}, "values": {"formation_energy_eV_per_atom": -1.9, "energy_above_hull_meV_per_atom": 0, "cohesive_energy_eV_per_atom": 5.33, "band_gap_eV": 2.55, "density_g_per_cm3": 3.68, "volume_Å3_per_atom": 21.01, "magnetic_order": "none", "dimensions_of_bonding": 3, "is_polar": true, "nearest_neighbours_Å": {"Si–S": 2.1, "Al–S": 2.4, "Y–S": 2.65}, "neighbours": {"Y1, Y4 and Y5": "8 S at 2.74 to 3.29 Å", "Y2 and Y6": "8 S (7 at 2.65 to 3.09 and 1 at 3.45 to 3.46 Å)", "Y3": "8 S at 2.76 to 3.09 Å", "Al1 and Al2": "6 S at 2.40 to 2.48 Å [AlS₆ octahedron, angles 85 to 94°]", "Si1 and Si2": "4 S at 2.10 to 2.14 Å [SiS₄ tetrahedron, angles 103 to 115°]", "S1, S2, S3, S7, S8, S9, S10 and S11": "1 Si at 2.10 to 2.14 Å and 3 Y at 2.75 to 3.09 Å", "S4, S5, S12 and S13": "1 Al at 2.40 to 2.48 Å and 4 Y (3 at 2.75 to 2.81 and 1 at 3.26 to 3.46 Å)", "S6 and S14": "4 Y (3 at 2.65 to 2.75 and 1 at 3.09 to 3.11 Å)"}, "shortest_distances_of_other_pairs_Å": {"Y–Al": 3.37, "Y–Si": 3.49}, "lowest_mixture_of_other_formulas": [{"formula": "Y4Si3S12", "space_group": "P2_1/c", "share_of_atoms": 0.559, "formation_energy_eV_per_atom": -1.633, "structure_is_by_analogy": true}, {"formula": "Y3AlS6", "space_group": "Cmc2_1", "share_of_atoms": 0.294, "formation_energy_eV_per_atom": -2.131, "structure_is_by_analogy": true}, {"formula": "Y2S3", "space_group": "Ia-3", "share_of_atoms": 0.147, "formation_energy_eV_per_atom": -2.408, "structure_is_by_analogy": true}], "energy_above_that_mixture_meV_per_atom": -6}, "notes_on_the_results": {"notes": ["Through their 8 S, Y1 and Y3 to Y5 each share faces with 2 Y and 1 Al, edges with 4 Y and 1 Si, and corners with 6 Y and 2 Si. Through their 8 S, Y2 and Y6 each share faces with 2 Y, edges with 4 Y and 1 Si, and corners with 6 Y, 2 Al and 2 Si. Through its 6 S, each Al shares faces with 6 Y, and corners with 6 Y. Through its 4 S, each Si shares edges with 3 Y, and corners with 6 Y.", "The formation energy is relative to hcp Y (ferromagnetic in r²SCAN, unlike the real metal; the moments lower that metal by about 40 meV per Y atom), fcc Al, diamond Si and orthorhombic S₈.", "The Y₂S₃ in the mixture lies 9 meV per atom below a measured form, which is in space group P2_1/m (COD 4030479).", "The relaxed crystal is itself among the listed phases, one built by analogy with a form of Y₉AlGe₃S₂₁.", "No moments survive from a start with parallel spins.", "Whether the band gap is direct is left open, since the calculated cell is nearly 3 copies of a smaller one, whose bands it folds together."]}, "run_times": {"relaxation_and_ground_state": ["The learned potential PET-MAD, first guess at the structure, which DFT may not use (68 atoms): 18 s on 4 vCPUs (AMD EPYC).", "r²SCAN single point, 2 runs (68 atoms): 43 s (2×2×2 k-mesh, spin-polarised) and 47 s (54 k-points) on 16 vCPUs (Intel Xeon).", "r²SCAN relaxation (68 atoms, 2×2×2 k-mesh, 8 steps): 93 s on 16 vCPUs (Intel Xeon).", "r²SCAN single point with band energies, 2 runs (68 atoms, 2×2×2 k-mesh): 28 s (bands at 11 k-points) and 2.8 min (bands at 29 k-points) on 16 vCPUs.", "Together these used 1.7 vCPU-hours."]}}